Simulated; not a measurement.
{"formula": "GaSiSe", "space_group": "R-3m", "property": "infrared spectrum", "method": {"name": "r²SCAN+rVV10, from the harmonic vibrations at Γ and the Born charges, with the response to a field in r²SCAN", "program": "dft", "known_error": "In our tests of r²SCAN on 200 measured infrared and Raman lines of 41 crystals, half of the frequencies were within 1.6% and nine in ten within 7%, soft ones worst, but no intensity was compared with a measurement."}, "notes": ["By symmetry, the optical modes are 3A1g + 3Eg, seen in Raman spectra alone; and 2A2u + 2Eu, seen in infrared spectra alone.", "Only a few kinds of bond are examined in naming a mode's motion, so it may also stretch others.", "The lines are at their harmonic, transverse frequencies. Stability away from Γ wasn't calculated. Intensities are areas, averaged over directions and for a mole of the formula as it's written. A relative one has the largest as 100, and is null where symmetry forbids the line. Brackets give the direction of the field that is absorbed. Only the main shares of the kinetic energy are given.", "The remaining notes are on the crystal's structure and ground state.", "The gap in r²SCAN+rVV10 is typically 20 to 30% too narrow, by our tests."], "structure": {"cell": {"a": 3.801, "c": 33.32}, "sites": [["Ga", "6c", 0, 0, 0.2503], ["Si", "6c", 0, 0, 0.1785], ["Se", "6c", 0, 0, 0.3825]], "relaxed_in": "r²SCAN+rVV10", "starting_structure": "a calculated one, made by putting other elements into a structure from the Materials Project or the Crystallography Open Database and relaxing it with the learned potential PET-OMat"}, "values": {"infrared_active_lines": 4, "strongest_line_cm-1": 206, "its_intensity_km_per_mol": 296, "total_intensity_km_per_mol": 333, "highest_polar_longitudinal_frequency_cm-1": 346, "lines": [{"frequency_cm-1": 50, "symmetry": "Eg", "relative_intensity": null, "raman_active": true, "kinetic_energy": "Se 53%, Ga 47%"}, {"frequency_cm-1": 96, "symmetry": "Eu (⊥ c)", "relative_intensity": 0, "raman_active": false, "kinetic_energy": "Si 84%"}, {"frequency_cm-1": 101, "symmetry": "A1g", "relative_intensity": null, "raman_active": true, "kinetic_energy": "Se 68%, Ga 30%"}, {"frequency_cm-1": 206, "symmetry": "Eu (⊥ c)", "relative_intensity": 100, "raman_active": false, "kinetic_energy": "Ga 53%, Se 47%"}, {"frequency_cm-1": 206, "symmetry": "Eg", "relative_intensity": null, "raman_active": true, "kinetic_energy": "Ga 53%, Se 47%"}, {"frequency_cm-1": 207, "symmetry": "A2u (∥ c)", "relative_intensity": 4, "raman_active": false, "kinetic_energy": "Se 53%, Si 29%, Ga 19%"}, {"frequency_cm-1": 259, "symmetry": "A1g", "relative_intensity": null, "raman_active": true, "kinetic_energy": "Ga 64%, Se 31%"}, {"frequency_cm-1": 342, "symmetry": "A2u (∥ c)", "relative_intensity": 8, "raman_active": false, "kinetic_energy": "Si 55%, Ga 42%", "motion": "stretches Ga–Si"}, {"frequency_cm-1": 463, "symmetry": "A1g", "relative_intensity": null, "raman_active": true, "kinetic_energy": "Si 94%", "motion": "stretches Ga–Si"}, {"frequency_cm-1": 514, "symmetry": "Eg", "relative_intensity": null, "raman_active": true, "kinetic_energy": "Si 100%", "motion": "stretches Si–Si"}]}, "ground_state": {"method": "r²SCAN+rVV10", "program": "dft", "energy_above_hull_meV_per_atom": 4, "magnetic_order": "none"}, "notes_on_the_results": {"notes": ["The Born charges, as means over directions and each element's atoms, are 2.02 for Ga, −0.14 for Si and −1.88 for Se. A line's dipole needn't follow from the mean Born charges, since their principal values run from 1.24 to 2.40 for Ga and from −2.34 to −0.94 for Se."]}, "run_times": {"this_property": ["r²SCAN+rVV10 finite-difference Γ-point phonons with their ground state (6 atoms, 169 k-points): 15 s on 16 vCPUs (AMD EPYC).", "r²SCAN DFPT permittivity and Born charges with their ground state (6 atoms, 169 k-points, 392-point k-mesh for the density and further k-points of its own for the field's response): 29 s on 16 vCPUs (AMD EPYC).", "Together these used 12 vCPU-minutes."]}}